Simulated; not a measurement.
{"formula": "BaIn2CrF8", "space_group": "P-1", "property": "vacancy", "of": {"defect": "Cr vacancy", "charge": 0}, "method": {"name": "r²SCAN+U (U = 1 eV on Cr) supercell, relaxed in a fixed cell", "program": "dft", "known_error": ""}, "notes": ["Only the neutral defect was calculated, though in a crystal with a gap a charged one may cost less.", "The remaining notes are on the crystal's structure and ground state.", "In our tests on five chlorides and bromides, the gap in r²SCAN with a U was up to 1.5 eV too narrow. We have tested no fluoride, whose gap may be several eV too narrow.", "r²SCAN+U can choose the wrong magnetic order, or give one to a crystal that really has none."], "caution": "The crystal's structure or ground state is in some doubt; see the notes after the results.", "structure": {"cell": {"a": 6.334, "b": 4.317, "c": 7.589, "alpha": 80.39, "beta": 77.21, "gamma": 74.98}, "sites": [["Ba", "1a", 0, 0, 0], ["In", "2i", 0.4315, 0.4305, 0.6804], ["Cr", "1b", 0, 0, 0.5], ["F", "2i", 0.0678, 0.6041, 0.6665], ["F", "2i", 0.2221, 0.836, 0.2864], ["F", "2i", 0.3468, -0.0366, 0.7217], ["F", "2i", 0.2861, 0.4117, 0.9516]], "relaxed_in": "r²SCAN+U (U = 1 eV on Cr)", "starting_structure": "a calculated one from the Alexandria database"}, "values": {"formation_energy_with_its_atom_put_in_its_element_eV": null, "element_as": null, "change_of_net_moment_muB": null}, "ground_state": {"method": "r²SCAN+U", "program": "dft", "energy_above_hull_meV_per_atom": 82, "magnetic_order": "ferromagnetic", "kind_of_order_is_decided_in_this_method": false}, "notes_on_the_results": {"notes": ["Its energy isn't settled. Of the 37 atoms over 5.1 Å away, it moves 18 by more than the 0.5 Å that is allowed. The largest such move is F's 1.18 Å, so the supercell may be too small for it, or the crystal unstable. In a supercell of 72 atoms that repeats every 10.5 Å, the calculation gave 0.52 eV for the vacancy, against Cr's fitted energy. The vacancy is set against the supercell relaxed without it, which lies 0.07 eV under the undistorted crystal. The cell's net moment changed by −6.00 μB. A lone vacancy's energy in this crystal may be very different, so nothing here counts as a value. A learned potential (PET-OMat) gave DFT its first guess. Four further starting structures for DFT had a new bond between two of the vacancy's anions, or one anion moved into the empty site. Those gave no clearly lower form.", "The remaining notes are on the crystal's structure and ground state.", "The crystal's relaxation moved far from the starting structure.", "The magnetic order is undecided, since the lowest states are too close to rank with confidence.", "The gap depends on the order: in r²SCAN+U and on the same k-points, another state, with opposed spins and no net moment, has a gap that is 0.05 eV wider."]}, "run_times": {"this_property": ["The learned potential PET-OMat, relaxations of a supercell with a vacancy (71 atoms, 1 defect position): 1.9 min on 16 vCPUs (AMD EPYC).", "r²SCAN+U relaxation in a fixed cell, 21 runs (8 k-points, spin-polarised): from 2.4 min (71 atoms, 12 steps) to 6.6 min (71 atoms, 21 steps) on 16 vCPUs, summing to 98 min.", "r²SCAN+U single point (12 atoms, 48 k-points, spin-polarised): 11 s on 4 vCPUs (Intel Xeon).", "r²SCAN+U single point, 3 runs (spin-polarised): from 13 s (12 atoms, 108 k-points) to 88 s (72 atoms, 18 k-points) on 16 vCPUs (AMD EPYC), summing to 3.0 min.", "Together these used 27 vCPU-hours.", "Its runs, timed or not, include those on the perfect crystal, but not any shared ones behind its element's energy."]}}